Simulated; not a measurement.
{"formula": "Co2RuInC", "space_group": "P4/mmm", "property": "Bader charges", "method": {"name": "r²SCAN, with Bader's analysis of the density", "program": "our DFT code", "known_error": "In our tests on over 100 crystals, our DFT code's and VASP's mean charges of an element differed by 0.01 e in the median, and by about 0.3 e at most, in perchlorates, where our DFT code's match a calculation with all the electrons."}, "notes": ["A Bader charge is not an oxidation state: in a salt it's usually smaller, and in an alloy it also counts how the atoms share the space.", "Our own script averages the atoms' charges, and gives any maximum of the density on a bond between two like atoms of a non-metal or metalloid to those atoms.", "Electrons between the atoms, as in an electride, count as an atom's unless the density has a maximum there.", "The remaining notes are on the crystal's structure and ground state.", "r²SCAN puts the magnetic metals Cr, Fe and Co too low in energy beside many of their compounds, so one that has been made can seem unstable, most of all where that element is among its competing phases.", "r²SCAN can give a metal moments that are too large, or that the real one lacks, and can choose the wrong order."], "structure": {"cell": {"a": 3.876, "c": 4.029}, "sites": [["Co", "2e", 0, 0.5, 0.5], ["Ru", "1a", 0, 0, 0], ["In", "1c", 0.5, 0.5, 0], ["C", "1b", 0, 0, 0.5]], "relaxed_in": "r²SCAN", "starting_structure": "a calculated one from the Alexandria database"}, "values": {"mean_charges_e": {"Co": 0.3, "Ru": -0.06, "In": 0.59, "C": -1.14}, "mean_basin_volumes_Å3": {"Co": 11.0, "Ru": 15.2, "In": 15.1, "C": 8.2}}, "ground_state": {"method": "r²SCAN", "program": "our DFT code", "energy_above_hull_meV_per_atom": 128, "magnetic_order": "antiferromagnetic"}, "run_times": {"this_property": ["Our DFT code, r²SCAN single point with Bader charges (10 atoms, 726 k-points, spin-polarised): 1.9 min on 4 vCPUs (Intel Xeon)."]}}